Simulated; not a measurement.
{"series": "Ions by the loss of I from Ru(allyl)I(CO)ₙ, in the gas", "what_changes": "the number of CO ligands, n", "about": "These values are gathered from the members' own records, and the series may have further members that aren't given here. A pair of members is compared in the methods that have both. The methods disagree on it if two put it in opposite orders, each by more than any stated margin, and it's otherwise too close to tell if one is within that margin. Signs are counted likewise. A percentage is null where the mean size is within the margin. Agreement between methods doesn't show that they're right.", "quantities": [{"quantity": "the threshold at 0 K of dissociative attachment, with the electron on what is lost, in eV", "methods_and_checks": ["A threshold is the least energy that an electron has to bring for the parts at rest, with no barrier or resonance calculated, and a negative one means that the step gives out energy. Single points in PySCF, in a triple-zeta basis with diffuse functions (quadruple zeta for CCSD(T)), on ωB97X-D3(BJ) structures, with a shared spin–orbit shift and, unless the value is vertical, zero-point energy. A member may never have been made. Each ion has the lowest form that any start reached. Other isomers weren't searched for, and may lie lower. Thresholds of attachment aren't checked against measurements."], "members": [{"member": "e⁻ + Ru(allyl)I → Ru(allyl) + I⁻", "ωB97M-V": -0.04, "PBE0-D3(BJ)": 0.14, "r²SCAN-D4": 0.2, "B2GP-PLYP-D3(BJ)": 0.1, "CCSD(T)": 0.06}, {"member": "e⁻ + Ru(allyl)I(CO) → Ru(allyl)(CO) + I⁻", "ωB97M-V": -0.22, "PBE0-D3(BJ)": -0.05, "r²SCAN-D4": 0.05, "B2GP-PLYP-D3(BJ)": 0.22, "CCSD(T)": 0.08}, {"member": "e⁻ + Ru(allyl)I(CO)2 → Ru(allyl)(CO)2 + I⁻", "ωB97M-V": -0.88, "PBE0-D3(BJ)": -0.8, "r²SCAN-D4": -0.75, "B2GP-PLYP-D3(BJ)": -0.62}, {"member": "e⁻ + Ru(allyl)I(CO)3 → Ru(allyl)(CO)3 + I⁻", "ωB97M-V": -0.53, "PBE0-D3(BJ)": -0.53, "r²SCAN-D4": -0.65, "B2GP-PLYP-D3(BJ)": -0.37}], "agreement": {"margin": 0.05, "all methods": {"on_each_member's_sign": {"agree": 2, "disagree": 1, "too_close_to_tell": 1}, "on_each_pair's_order": {"agree": 5, "disagree": 1}}, "PBE0-D3(BJ) against ωB97M-V": {"on_each_member's_sign": {"agree": 2, "disagree": 0, "too_close_to_tell": 2}, "on_each_pair's_order": {"agree": 6, "disagree": 0}, "mean_difference": 0.107, "mean_absolute_difference_as_percent_of_the_mean_size": 25.7, "mean_absolute_difference_in_changes_between_members_as_percent_of_their_mean_size": 22.3}, "r²SCAN-D4 against ωB97M-V": {"on_each_member's_sign": {"agree": 2, "disagree": 0, "too_close_to_tell": 2}, "on_each_pair's_order": {"agree": 6, "disagree": 0}, "mean_difference": 0.13, "mean_absolute_difference_as_percent_of_the_mean_size": 45.5, "mean_absolute_difference_in_changes_between_members_as_percent_of_their_mean_size": 45.2}, "B2GP-PLYP-D3(BJ) against ωB97M-V": {"on_each_member's_sign": {"agree": 2, "disagree": 1, "too_close_to_tell": 1}, "on_each_pair's_order": {"agree": 5, "disagree": 1}, "mean_difference": 0.25, "mean_absolute_difference_as_percent_of_the_mean_size": 59.9, "mean_absolute_difference_in_changes_between_members_as_percent_of_their_mean_size": 35.3}, "CCSD(T) against ωB97M-V": {"on_each_member's_sign": {"agree": 0, "disagree": 1, "too_close_to_tell": 1}, "on_each_pair's_order": {"agree": 0, "disagree": 0, "too_close_to_tell": 1}, "mean_difference": 0.2, "mean_absolute_difference_as_percent_of_the_mean_size": 153.8, "mean_absolute_difference_in_changes_between_members_as_percent_of_their_mean_size": 111.1}}}, {"quantity": "the threshold at 0 K of dissociative ionisation, in eV", "methods_and_checks": ["A threshold is the least energy that an electron has to bring for the parts at rest, with no barrier or resonance calculated, and a negative one means that the step gives out energy. Single points in PySCF, in a triple-zeta basis with diffuse functions (quadruple zeta for CCSD(T)), on ωB97X-D3(BJ) structures, with a shared spin–orbit shift and, unless the value is vertical, zero-point energy. A member may never have been made. Each ion has the lowest form that any start reached. Other isomers weren't searched for, and may lie lower. The check that follows covers only the members that are marked as within it. On 16 measured thresholds of dissociative ionisation (of halomethanes, three hydrides and three carbonyls), ωB97M-V is off by a mean of 0.25 eV (2.1%), which passes the limit of 3% that was set beforehand, as do its trends."], "members": [{"member": "e⁻ + Ru(allyl)I → Ru(allyl)⁺ + I + 2 e⁻", "ωB97M-V": 9.37, "PBE0-D3(BJ)": 9.6, "r²SCAN-D4": 9.73, "B2GP-PLYP-D3(BJ)": 9.65, "CCSD(T)": 9.6}, {"member": "e⁻ + Ru(allyl)I(CO) → Ru(allyl)(CO)⁺ + I + 2 e⁻", "ωB97M-V": 9.67, "PBE0-D3(BJ)": 9.93, "r²SCAN-D4": 10.07, "B2GP-PLYP-D3(BJ)": 10.09, "CCSD(T)": 9.94}, {"member": "e⁻ + Ru(allyl)I(CO)2 → Ru(allyl)(CO)2⁺ + I + 2 e⁻", "ωB97M-V": 9.27, "PBE0-D3(BJ)": 9.47, "r²SCAN-D4": 9.58, "B2GP-PLYP-D3(BJ)": 9.55}, {"member": "e⁻ + Ru(allyl)I(CO)3 → Ru(allyl)(CO)3⁺ + I + 2 e⁻", "ωB97M-V": 9.04, "PBE0-D3(BJ)": 9.24, "r²SCAN-D4": 9.27, "B2GP-PLYP-D3(BJ)": 9.4}], "agreement": {"margin": 0.05, "all methods": {"on_each_member's_sign": {"agree": 4, "disagree": 0}, "on_each_pair's_order": {"agree": 6, "disagree": 0}}, "PBE0-D3(BJ) against ωB97M-V": {"on_each_member's_sign": {"agree": 4, "disagree": 0}, "on_each_pair's_order": {"agree": 6, "disagree": 0}, "mean_difference": 0.223, "mean_absolute_difference_as_percent_of_the_mean_size": 2.4, "mean_absolute_difference_in_changes_between_members_as_percent_of_their_mean_size": 10.6}, "r²SCAN-D4 against ωB97M-V": {"on_each_member's_sign": {"agree": 4, "disagree": 0}, "on_each_pair's_order": {"agree": 6, "disagree": 0}, "mean_difference": 0.325, "mean_absolute_difference_as_percent_of_the_mean_size": 3.5, "mean_absolute_difference_in_changes_between_members_as_percent_of_their_mean_size": 28.1}, "B2GP-PLYP-D3(BJ) against ωB97M-V": {"on_each_member's_sign": {"agree": 4, "disagree": 0}, "on_each_pair's_order": {"agree": 6, "disagree": 0}, "mean_difference": 0.335, "mean_absolute_difference_as_percent_of_the_mean_size": 3.6, "mean_absolute_difference_in_changes_between_members_as_percent_of_their_mean_size": 25.1}, "CCSD(T) against ωB97M-V": {"on_each_member's_sign": {"agree": 2, "disagree": 0}, "on_each_pair's_order": {"agree": 1, "disagree": 0}, "mean_difference": 0.25, "mean_absolute_difference_as_percent_of_the_mean_size": 2.6, "mean_absolute_difference_in_changes_between_members_as_percent_of_their_mean_size": 13.3}}}, {"quantity": "the threshold at 0 K of dissociative attachment, with the electron on what remains, in eV", "methods_and_checks": ["A threshold is the least energy that an electron has to bring for the parts at rest, with no barrier or resonance calculated, and a negative one means that the step gives out energy. Single points in PySCF, in a triple-zeta basis with diffuse functions (quadruple zeta for CCSD(T)), on ωB97X-D3(BJ) structures, with a shared spin–orbit shift and, unless the value is vertical, zero-point energy. A member may never have been made. Each ion has the lowest form that any start reached. Other isomers weren't searched for, and may lie lower. Thresholds of attachment aren't checked against measurements."], "members": [{"member": "e⁻ + Ru(allyl)I → Ru(allyl)⁻ + I", "note": "The triplet of Ru(allyl)⁻ lies too close to its singlet to be sure of its spin. In ωB97M-V, Ru(allyl)⁻ is a mixture of spins (⟨S²⟩ is 0.88, against 0.00 for a pure singlet), and no energy is corrected for that. Its own record has more doubts."}, {"member": "e⁻ + Ru(allyl)I(CO) → Ru(allyl)(CO)⁻ + I", "note": "The triplet of Ru(allyl)(CO)⁻ lies too close to its singlet to be sure of its spin.", "ωB97M-V": 1.87, "PBE0-D3(BJ)": 1.98, "r²SCAN-D4": 1.97, "B2GP-PLYP-D3(BJ)": 1.71, "CCSD(T)": 1.75}, {"member": "e⁻ + Ru(allyl)I(CO)2 → Ru(allyl)(CO)2⁻ + I", "ωB97M-V": 0.51, "PBE0-D3(BJ)": 0.5, "r²SCAN-D4": 0.43, "B2GP-PLYP-D3(BJ)": 0.1}, {"member": "e⁻ + Ru(allyl)I(CO)3 → Ru(allyl)(CO)3⁻ + I", "ωB97M-V": 0.49, "PBE0-D3(BJ)": 0.42, "r²SCAN-D4": 0.22, "B2GP-PLYP-D3(BJ)": 0.19}]}]}